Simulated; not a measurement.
{"formula": "MgAl", "space_group": "I4_1/a", "property": "Bader charges", "method": {"name": "r²SCAN, with Bader's analysis of the density", "program": "our DFT code", "known_error": "In our tests on over 100 crystals, our DFT code's and VASP's mean charges of an element differed by 0.01 e in the median, and by about 0.3 e at most, in perchlorates, where our DFT code's match a calculation with all the electrons."}, "notes": ["A Bader charge is not an oxidation state: in a salt it's usually smaller, and in an alloy it also counts how the atoms share the space.", "Our own script averages the atoms' charges, and gives any maximum of the density on a bond between two like atoms of a non-metal or metalloid to those atoms.", "Electrons between the atoms, as in an electride, count as an atom's unless the density has a maximum there."], "caution": "The crystal's structure or ground state is in some doubt; see the notes after the results.", "structure": {"origin_choice": 2, "cell": {"a": 10.592, "c": 5.725}, "sites": [["Mg", "16f", 0.0724, 0.1147, 0.4037], ["Al", "16f", 0.1069, 0.0486, 0.8893]], "relaxed_in": "r²SCAN", "starting_structure": "a guess, made by putting other elements into another crystal's structure, and relaxing or resizing it with learned potentials"}, "values": {"mean_charges_e": {"Mg": 1.47, "Al": -1.47}, "mean_basin_volumes_Å3": {"Mg": 7.6, "Al": 32.5}}, "ground_state": {"method": "r²SCAN", "program": "our DFT code", "energy_above_hull_meV_per_atom": 40, "magnetic_order": "none"}, "notes_on_the_results": {"notes": ["The remaining notes are on the crystal's structure and ground state.", "Another structure of this formula, one from the Materials Project in space group P4/mmm, lies 16 meV per atom below the crystal."]}, "run_times": {"this_property": ["Our DFT code, r²SCAN single point with Bader charges (16 atoms, 320 k-points): 17 s on 16 vCPUs (Intel Xeon)."]}}